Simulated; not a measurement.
{"formula": "CaGdAl3O7", "space_group": "P2_1", "property": "relaxed structure and formation energy", "method": {"name": "r²SCAN", "program": "dft", "known_error": "On oxides and halides in our tests, it missed measured formation enthalpies by 0.07 eV per atom and volumes by 1% on average. Its competing phases and elements may have used any of our builds. Put on one zero, their energies agreed within 0.13 meV per atom in nine of ten, but about one magnetic run in fifty ended in another state."}, "notes": ["A learned potential took the relaxation's first steps, and DFT finished it. No distortion of lower symmetry was looked for, except any that an order of spins or orbitals brings, so the crystal may be unstable against one.", "The hull is built from a list of measured and predicted phases of these elements, in the same method. Most of those were relaxed by a learned potential and then loosely by DFT, which in a few left the potential's cell as it was.", "A label such as Al1 counts that element's sites, in the structure's order.", "The gap in r²SCAN is typically 20 to 30% too narrow, by our tests.", "r²SCAN can choose the wrong magnetic order, or give one to a crystal that really has none."], "caution": "Some of these results are doubtful; see the notes after them.", "structure": {"cell": {"a": 5.071, "b": 7.703, "c": 7.719, "beta": 89.57}, "sites": [["Ca", "2a", 0.0223, 0, 0.4199], ["Gd", "2a", 0.0056, 0.6815, 0.0943], ["Al", "2a", 0.4553, 0.4851, 0.8943], ["Al", "2a", 0.4626, 0.1971, 0.607], ["Al", "2a", 0.4981, 0.3401, 0.2416], ["O", "2a", 0.1971, 0.698, 0.3761], ["O", "2a", 0.2036, 0.9814, 0.0981], ["O", "2a", 0.2806, 0.4202, 0.0839], ["O", "2a", 0.3017, 0.007, 0.679], ["O", "2a", 0.3041, 0.6869, 0.8645], ["O", "2a", 0.3102, 0.3511, 0.741], ["O", "2a", 0.3222, 0.2354, 0.4053]], "relaxed_in": "r²SCAN", "before_relaxation": {"source": "a guess, made by putting other elements into another crystal's structure, and relaxing or resizing it with learned potentials", "space_group": "P2_1", "cell": {"a": 5.08, "b": 7.703, "c": 7.712, "beta": 90.27}, "sites": [["Ca", "2a", 0.0186, 0, 0.4191], ["Gd", "2a", 0.008, 0.6805, 0.0938], ["Al", "2a", 0.4546, 0.4834, 0.896], ["Al", "2a", 0.4598, 0.1953, 0.6084], ["Al", "2a", 0.4994, 0.3377, 0.2439], ["O", "2a", 0.2, 0.6971, 0.375], ["O", "2a", 0.2047, 0.9804, 0.0959], ["O", "2a", 0.2828, 0.4201, 0.0853], ["O", "2a", 0.2997, 0.0046, 0.677], ["O", "2a", 0.3028, 0.6842, 0.8608], ["O", "2a", 0.3089, 0.3464, 0.7446], ["O", "2a", 0.3192, 0.2365, 0.4061]]}}, "values": {"formation_energy_eV_per_atom": -3.414, "energy_above_hull_meV_per_atom": 17, "cohesive_energy_eV_per_atom": 6.48, "band_gap_eV": 4.82, "gap_is_direct": false, "least_direct_gap_eV": 4.92, "density_g_per_cm3": 4.3, "volume_Å3_per_atom": 12.56, "magnetic_order": "ferromagnetic", "kind_of_order_is_decided_in_this_method": false, "net_moment_μB_per_formula_unit": 7.0, "dimensions_of_bonding": 3, "is_polar": true, "nearest_neighbours_Å": {"Al–O": 1.73, "Gd–O": 2.32, "Ca–O": 2.37}, "neighbours": {"Ca": "8 O (6 at 2.37 to 2.65 and 2 at 3.00 to 3.11 Å) and 1 Al at 3.07 Å", "Gd": "8 O at 2.32 to 2.72 Å [distorted GdO₈ square antiprism]", "Al1, Al2 and Al3": "4 O at 1.73 to 1.78 Å [AlO₄ tetrahedron, angles 98 to 119°]", "O1": "1 Al at 1.73 Å, 1 Gd at 2.39 Å and 2 Ca at 2.45 and 2.51 Å", "O2": "1 Al at 1.73 Å, 2 Gd at 2.39 and 2.52 Å and 1 Ca at 2.65 Å", "O3": "2 Al at 1.76 and 1.78 Å (111° apart) and 2 Gd at 2.45 and 2.72 Å", "O4 and O6": "2 Al at 1.74 to 1.76 Å (117 to 128° apart), 1 Ca at 2.39 to 2.46 Å and 1 Gd at 2.42 to 2.69 Å", "O5": "2 Al at 1.75 Å (114° apart), 1 Gd at 2.32 Å and 1 Ca at 3.11 Å", "O7": "2 Al at 1.74 Å (121° apart) and 2 Ca at 2.37 and 3.00 Å"}, "shortest_distances_of_other_pairs_Å": {"Al–Al": 2.91, "Gd–Al": 3.13, "Ca–Gd": 3.51}, "lowest_mixture_of_other_formulas": [{"formula": "CaAl2O4", "space_group": "P2_1/m", "share_of_atoms": 0.583, "formation_energy_eV_per_atom": -3.327, "structure_is_from": "the Materials Project"}, {"formula": "GdAlO3", "space_group": "Pnma", "share_of_atoms": 0.417, "formation_energy_eV_per_atom": -3.579, "structure_is_from": "the Materials Project"}], "energy_above_that_mixture_meV_per_atom": 17}, "notes_on_the_results": {"notes": ["The lowest orders that were compared lie within 1 meV per magnetic atom of each other, so in this method the crystal would order only below about 10 K, if at all, unless other pairs of spins couple more strongly.", "Through its 8 O, Ca shares a face with 1 Gd, edges with 2 Ca, 2 Gd and 3 Al, and corners with 7 Al. Through its 8 O, Gd shares a face with 1 Ca, edges with 2 Ca, 2 Gd and 3 Al, and corners with 7 Al. Through its 4 O, Al1 shares edges with 1 Ca and 2 Gd, and corners with 1 Ca, 2 Gd and 3 Al (Al–O–Al 111 to 128°). Through its 4 O, Al2 shares edges with 2 Ca and 1 Gd, and corners with 2 Ca, 1 Gd and 3 Al (Al–O–Al 117 to 128°). Through its 4 O, Al3 shares corners with 4 Ca, 4 Gd and 4 Al (Al–O–Al 111 to 121°).", "The formation energy is relative to fcc Ca, ferromagnetic hcp Gd, fcc Al and O₂ molecules.", "Another structure of this formula, one built by analogy with a form of CaNdAl₃O₇, in space group Cmm2, lies 4 meV per atom above the crystal, which counts as a tie, and has nearly the same volume.", "The relaxed crystal is itself among the listed phases, one built by analogy with a form of CaLaAl₃O₇.", "The magnetic order is undecided, since the lowest states are too close to rank with confidence.", "The gap depends on the order: in r²SCAN and on the same k-points, another state, with opposed spins and no net moment, has a gap that is 0.08 eV wider.", "The band gap is indirect, from a point near k = (0.5, 0.42, 0.49) to Γ. Both edges of the gap belong to the majority spin. The least direct gap within one spin lies at the zone-boundary point k = (0.5, 0, 0). Here k is in the reciprocal axes of the conventional cell."]}, "run_times": {"relaxation_and_ground_state": ["The learned potential PET-OMat, first guess at the structure, which DFT may not use (24 atoms): 13 s on 4 vCPUs (AMD EPYC).", "r²SCAN single point, 13 runs (spin-polarised): from 13 s (24 atoms, 24 k-points, light settings) to 59 s (24 atoms, 128 k-points) on 16 vCPUs (Intel Xeon), summing to 5.3 min.", "r²SCAN single point, 2 runs (24 atoms, 24 k-points, spin-polarised, light settings): 24 to 33 s each on 4 vCPUs (Intel Xeon).", "r²SCAN relaxation (24 atoms, 45 k-points, spin-polarised, 6 steps): 29 s on 16 vCPUs (Intel Xeon).", "r²SCAN single point with band energies, 3 runs (24 atoms, 128 k-points, spin-polarised): from 43 s (bands at 27 k-points) to 1.7 min (bands at 100 k-points) on 16 vCPUs (Intel Xeon), summing to 3.5 min.", "Together these used 2.5 vCPU-hours."]}}